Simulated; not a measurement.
{"formula": "VNi12Si3", "space_group": "P4/mmm", "property": "Bader charges", "method": {"name": "r²SCAN, with Bader's analysis of the density", "program": "our DFT code", "known_error": "In our tests on over 100 crystals, our DFT code's and VASP's mean charges of an element differed by 0.01 e in the median, and by about 0.3 e at most, in perchlorates, where our DFT code's match a calculation with all the electrons."}, "notes": ["Sites are numbered by element in the order of the structure's list, and are given only where an element's atoms differ by 0.05 e or more.", "A Bader charge is not an oxidation state: in a salt it's usually smaller, and in an alloy it also counts how the atoms share the space.", "Our own script averages the atoms' charges, and gives any maximum of the density on a bond between two like atoms of a non-metal or metalloid to those atoms.", "Electrons between the atoms, as in an electride, count as an atom's unless the density has a maximum there."], "caution": "The crystal's structure or ground state is in some doubt; see the notes after the results.", "structure": {"cell": {"a": 3.48, "c": 13.891}, "sites": [["V", "1a", 0, 0, 0], ["Ni", "1c", 0.5, 0.5, 0], ["Ni", "1d", 0.5, 0.5, 0.5], ["Ni", "2h", 0.5, 0.5, 0.2509], ["Ni", "4i", 0, 0.5, 0.1261], ["Ni", "4i", 0, 0.5, 0.3755], ["Si", "1b", 0, 0, 0.5], ["Si", "2g", 0, 0, 0.2538]], "relaxed_in": "r²SCAN", "starting_structure": "a calculated one from the Alexandria database"}, "values": {"mean_charges_e": {"V": 1.17, "Ni": -0.2, "Si": 0.42}, "charges_of_unlike_sites_e": {"Ni1": -0.37, "Ni2": -0.14, "Ni3": -0.15, "Ni4": -0.25, "Ni5": -0.16}, "mean_basin_volumes_Å3": {"V": 8.9, "Ni": 10.6, "Si": 10.9}}, "ground_state": {"method": "r²SCAN", "program": "our DFT code", "energy_above_hull_meV_per_atom": 5, "magnetic_order": "ferromagnetic", "kind_of_order_is_decided_in_this_method": false}, "notes_on_the_results": {"notes": ["The remaining notes are on the crystal's structure and ground state.", "The magnetic order is undecided, since the lowest states are too close to rank with confidence. DFT often gives a metal weak moments that the real one lacks, so this one's may not be real."]}, "run_times": {"this_property": ["Our DFT code, r²SCAN single point with Bader charges (16 atoms, 1,350 k-points, spin-polarised): 2.8 min on 16 vCPUs (AMD EPYC)."]}}